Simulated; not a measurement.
{"formula": "KBa4U3O12", "space_group": "Im-3m", "property": "altermagnetism and spin splitting", "method": {"name": "r²SCAN+U (U = 1 eV on uranium)", "program": "dft", "known_error": "Its classing of a given order agreed with a second analysis for all 137 antiferromagnets in our tests, so it is as sure as the calculated order and structure."}, "notes": ["In the calculated order, spins are opposed in all of the U–U pairs at 4.45 Å and in none at 6.29 Å. The real crystal's pattern can be another.", "The values leave out spin–orbit coupling.", "The remaining notes are on the crystal's structure and ground state.", "The moments on uranium are the spins alone, without the orbital moment, which opposes the spin and is usually as large or larger. The real moments on uranium, and their order, may be quite different, or they may vanish.", "In our tests on UO₂, CeO₂ and CeF₃, the gap in r²SCAN+U was about 1 to 3 eV too narrow (against the measured gaps in Chen and Kaltsoyannis, J. Phys. Chem. C 126, 11426, 2022; Lukens et al., Chemical Science, 2023; and Itoh et al., Journal of Luminescence, 2009).", "With spin–orbit coupling a gap in r²SCAN+U is usually too narrow, so it needn't be nearer the real one than the gap without.", "r²SCAN+U can choose the wrong magnetic order, or give one to a crystal that really has none."], "caution": "The crystal's structure or ground state is in some doubt; see the notes after the results.", "structure": {"cell": {"a": 8.9}, "sites": [["K", "2a", 0, 0, 0], ["Ba", "8c", 0.25, 0.25, 0.25], ["U", "6b", 0, 0.5, 0.5], ["O", "12d", 0.25, 0, 0.5], ["O", "12e", 0.2764, 0, 0]], "relaxed_in": "r²SCAN+U (U = 1 eV on uranium)", "starting_structure": "a calculated one from the Alexandria database"}, "values": {"is_altermagnet": false, "largest_spin_moment_within_a_sphere_μB": 0.82}, "ground_state": {"method": "r²SCAN+U", "program": "dft", "energy_above_hull_meV_per_atom": 28, "magnetic_order": "antiferromagnetic"}, "notes_on_the_results": {"notes": ["It isn't an altermagnet, since a translation takes one spin's atoms to the other's, which makes the two spins' bands the same at every k-point. None of the orders that were searched is one.", "The remaining notes are on the crystal's structure and ground state.", "The ground state's band edges weren't searched for again with spin–orbit coupling, so its gap with that may be too wide."]}}